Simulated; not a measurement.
{"film": "amorphous In–Zn oxide (In:Zn = 2:1)", "defect": "two H in an oxygen vacancy", "method": "Plane-wave PAW DFT in VASP 6.6.1, with the potentials In_d, Ga_d_GW, Zn, O and H, at 450 eV, in a periodic amorphous cell of about 72 metal atoms, made self-consistent at the one k-point (¼, ¼, ¼). Each run begins with a rough one in PBEsol, which in a charged cell gives a BRMIX warning, as it starts from neutral atoms. Every run is a single point at a structure that r²SCAN relaxed in our DFT code, in a cell that a learned potential had quenched. A defect's structure is a minimum from a search about one site. It needn't be the lowest there, nor its charge the stable one. The cell has one defect for about 100 O, and a uniform background cancels any charge. Its O are matched to the perfect film's by the least movement, which also names any vacant site, and a distance from the defect is from the nearest of that site and its H. r²SCAN and LAK are meta-GGAs, and HSE06 is a screened hybrid. A hyperfine coupling, as ESR or ENDOR sees it, is between the cell's one unpaired electron and a nucleus, with the atoms at rest, scalar relativity and no spin–orbit coupling. It has an isotropic (Fermi contact) part and a dipolar one, and its principal values include both. The core's polarisation is included for O, and left out for the metals. The nuclear g-factors are 5.586 for ¹H, −0.758 for ¹⁷O, 1.231 for ¹¹⁵In, 1.344 for ⁶⁹Ga and 0.350 for ⁶⁷Zn, from PySCF's table. An atom's spin is that within its own sphere, so the atoms' spins add up to less than one, and H's small sphere holds only about 37% of a neutral H atom's. The spread is the share of the atoms over which the spin lies, by the participation ratio of their spins' sizes. The pattern's standard deviation is that in field of all the ESR lines together, resolved splittings included, from the couplings of all the cell's In, Ga and H, taken as those isotopes, over all directions, at a g of 2 and in a much greater field. It isn't one line's width, and where one nucleus gives most of it, ESR may see separate lines. In, Ga and Zn count as bonded to O within 2.65, 2.35 and 2.5 Å, and to H within 2.45, 2.2 and 2.25, and H to O within 1.3.", "film's_making": "The film is modelled by 8 cubic, periodic and stoichiometric cells of 168 atoms, with no surface and no hydrogen of their own. A learned potential cooled each from a melt, at 30 K/ps from 1,900 to 700 K, at no pressure. Most compositions were cooled more slowly, but those like this one then tend to crystallise. r²SCAN relaxed the cells to zero pressure, though a cube keeps a shear stress of about 1 GPa, and aged them: it put a vacancy (neutral, and +2) or a proton at each O, or a hydride beside each metal atom, relaxed, undid that and relaxed again, and kept any form that was over 0.04 eV lower with no O–O or metal–metal bond. A wider search can still find lower ones. A sputtered or ALD film isn't made so, and its structure may differ.", "known_errors": "Such a form is almost never the stable one, and many sites have none. Of about 2,100, 99% lay over the mean of the two neighbouring charges in HSE06, and a neutral H atom by 1.7 to 3.2 eV. In eight small radicals in r²SCAN, each element's largest principal values were on average within 3% of those of PySCF with all electrons. In another, whose spin lies in a p orbital of O, r²SCAN's isotropic part there was 50% too large, and HSE06's 4%. At a Zn with spin in its d shell, the core's term that is left out can exceed the isotropic coupling. In six defects' cells in r²SCAN, four k-points moved the largest isotropic coupling by at most 3%, though in three the gap closed, so a larger cell, which wasn't tried, might not hold the electron so. LAK's and HSE06's values are at r²SCAN's structure, and would differ at their own. No second code has repeated a film.", "lab_check": "Against the largest principal values at ten nuclei, of interstitial Zn in ZnSe, H in CaF₂, muonium in MgO and the radicals ZnH, GaO and InO, HSE06's median miss was 5%, with eight within 30%, which passes our bars of 15% and three quarters. r²SCAN's was 5%, and LAK's 6%. But the only Ga and In among them, in GaO and InO, were 46 and 68% too small in HSE06, 30 and 44% in r²SCAN, and 10 and 12% in LAK. We found no measured coupling of a vacancy, or in a film.", "series": "Hyperfine couplings: pairs of H in oxygen vacancies in amorphous In–Zn oxide (In:Zn = 2:1)", "cell": {"name": "cell 4, site 82", "atoms_with_no_defect": "In48 Zn24 O96", "side_Å": 13.02, "film's_density_g/cm³": 6.48}, "charge": "+1", "hydrogen_is": "two H on metals", "metals_about_the_vacant_site_in_the_perfect_film": "In2Zn2", "atoms_within_4_Å_of_the_defect_or_described_below,_by_their_numbers_in_this_cell,_xyz_in_Å": "the vacant site: -0.56 -0.39 -0.21; H 167: 0.00 0.00 0.00; H 168: -1.30 -1.72 -0.35; Zn 59: -0.48 1.10 1.24; In 12: -2.36 -1.41 1.15; In 31: 1.69 -0.86 -0.27; In 18: -2.26 -2.22 -1.94; O 133: -0.24 2.59 0.00; O 74: 1.02 -2.87 -0.67; O 98: 1.60 -0.66 1.97; O 121: -3.96 -1.45 -0.18; O 129: -2.22 -4.24 -1.13; O 139: -2.38 0.65 1.67; O 157: 2.52 1.18 -0.83; O 161: -0.99 -2.42 2.46; O 125: -2.41 -0.37 -2.85; Zn 56: -0.42 2.48 -1.91; O 82: -0.63 -2.90 -3.25; Zn 53: 1.71 2.77 -0.09; O 150: 0.56 1.23 -2.97; O 96: 0.22 1.32 3.05; O 120: 2.51 -1.11 -2.29; O 107: -4.24 -3.01 -2.40; In 41: -0.84 -5.50 -0.35; In 7: 0.29 -0.76 3.79; In 28: 1.51 -2.98 -2.78; O 108: -3.66 -1.55 2.85; In 42: -0.99 5.86 3.09; Zn 63: -3.61 2.25 1.37; O 123: 1.72 -4.65 6.47", "about_this_form": ["This form is a minimum in r²SCAN, but not in HSE06. Relaxing it in HSE06 in our DFT code led to another structure, with a move of 1.2 Å and a formation energy about 1.9 eV lower, whose highest electron lies in the conduction band. All values here, HSE06's included, are at r²SCAN's structure."], "electrons": "one fewer than O²⁻, OH⁻, H⁻ and H₂ need, as with a neutral H atom or a hole on O", "energy_over_the_mean_of_the_two_neighbouring_charges'_forms_in_HSE06_in_dft,_which_is_positive_if_this_form_is_never_the_stable_one_eV": 2.91, "spin's_spread": {"r²SCAN": 0.165, "LAK": 0.157, "HSE06": 0.122}, "atom_with_the_most_spin_in_its_sphere": {"HSE06": "H 167"}, "nuclei,_which_are_any_H_and_the_atoms_with_the_most_spin_or_contact_density": [{"nucleus": "¹H of atom 167", "neighbours_(and_how_many_O_each_metal_has)": "Zn at 1.73 Å (3 O), In at 1.91 Å (5 O); nearest O at 2.60 and 2.62 Å; H at 2.18 Å", "spin_in_s,_p_and_d": {"HSE06": "0.084 0.000 0.000"}, "isotropic_coupling_MHz": {"HSE06": 318}, "principal_values_MHz": {"HSE06": [317, 318, 319]}}, {"nucleus": "¹H of atom 168", "neighbours_(and_how_many_O_each_metal_has)": "In at 1.86 Å (4 O), In at 1.92 Å (5 O); nearest O at 2.62 and 2.68 Å; H at 2.18 Å", "spin_in_s,_p_and_d": {"HSE06": "0.077 0.000 0.000"}, "isotropic_coupling_MHz": {"HSE06": 292}, "principal_values_MHz": {"HSE06": [291, 292, 293]}}, {"nucleus": "¹⁷O of atom 121", "neighbours_(and_how_many_O_each_metal_has)": "Zn at 1.98 Å (4 O), In at 2.08 Å (4 O), In at 2.11 Å (6 O), In at 2.57 Å (5 O)", "from_the_defect_Å": 2.68, "in_the_perfect_film": "Zn at 1.93 Å (4 O), In at 2.06 Å (5 O), In at 2.22 Å (6 O)", "moved_from_there_Å": 0.23, "spin_in_s,_p_and_d": {"HSE06": "0.001 0.078 0.000"}, "isotropic_coupling_MHz": {"HSE06": -5.1}, "principal_values_MHz": {"HSE06": [9.4, 9.7, -34.2]}}, {"nucleus": "¹⁷O of atom 123", "neighbours_(and_how_many_O_each_metal_has)": "Zn at 1.91 Å (4 O), In at 2.10 Å (6 O), In at 2.10 Å (5 O)", "from_the_defect_Å": 7.5, "in_the_perfect_film": "Zn at 1.92 Å (4 O), In at 2.07 Å (6 O), In at 2.09 Å (5 O)", "moved_from_there_Å": 0.05, "spin_in_s,_p_and_d": {"HSE06": "0.001 0.041 0.000"}, "isotropic_coupling_MHz": {"HSE06": -3.3}, "principal_values_MHz": {"HSE06": [3.9, 4.3, -18.2]}}, {"nucleus": "⁶⁷Zn of atom 59", "neighbours": "O at 1.95, 1.96 and 2.00 Å; H at 1.73 Å; nearest metal Zn at 3.04 Å", "from_the_defect_Å": 1.73, "in_the_perfect_film": "O at 1.95, 1.96, 2.01 and 2.07 Å; nearest metal Zn at 2.89 Å", "moved_from_there_Å": 0.15, "spin_in_s,_p_and_d": {"HSE06": "-0.002 0.009 0.022"}, "isotropic_coupling_MHz": {"HSE06": -10.5}, "principal_values_MHz": {"HSE06": [-2.6, -12.6, -16.3]}}, {"nucleus": "¹¹⁵In of atom 18", "neighbours": "O at 2.07, 2.18, 2.18, 2.20 and 2.57 Å; H at 1.92 Å; nearest metal In at 3.20 Å", "from_the_defect_Å": 1.92, "in_the_perfect_film": "O at 2.05, 2.09, 2.14 and 2.17 Å; nearest metal In at 3.16 Å", "moved_from_there_Å": 0.25, "spin_in_s,_p_and_d": {"HSE06": "-0.005 0.003 0.010"}, "isotropic_coupling_MHz": {"HSE06": -145}, "principal_values_MHz": {"HSE06": [-124, -154, -158]}}, {"nucleus": "¹¹⁵In of atom 31", "neighbours": "O at 2.16, 2.20, 2.24, 2.24 and 2.28 Å; H at 1.91 Å; nearest metal Zn at 3.28 Å", "from_the_defect_Å": 1.91, "in_the_perfect_film": "O at 2.17, 2.17, 2.19, 2.26, 2.29 and 2.33 Å; nearest metal Zn at 3.21 Å", "moved_from_there_Å": 0.16, "spin_in_s,_p_and_d": {"HSE06": "-0.008 0.002 0.012"}, "isotropic_coupling_MHz": {"HSE06": -236}, "principal_values_MHz": {"HSE06": [-209, -248, -249]}}, {"nucleus": "¹¹⁵In of atom 12", "neighbours": "O at 2.08, 2.12, 2.14 and 2.15 Å; H at 1.86 Å; nearest metal Zn at 3.13 Å", "from_the_defect_Å": 1.86, "in_the_perfect_film": "O at 2.11, 2.16, 2.22, 2.23, 2.23 and 2.32 Å; nearest metal Zn at 2.98 Å", "moved_from_there_Å": 0.15, "spin_in_s,_p_and_d": {"HSE06": "-0.007 0.000 0.013"}, "isotropic_coupling_MHz": {"HSE06": -194}, "principal_values_MHz": {"HSE06": [-174, -201, -208]}}, {"nucleus": "¹¹⁵In of atom 42", "neighbours": "O at 2.10, 2.14, 2.16, 2.20 and 2.21 Å; nearest metal Zn at 2.92 Å", "from_the_defect_Å": 6.45, "in_the_perfect_film": "O at 2.11, 2.11, 2.14, 2.20 and 2.30 Å; nearest metal Zn at 2.99 Å", "moved_from_there_Å": 0.1, "spin_in_s,_p_and_d": {"HSE06": "-0.001 0.000 0.000"}, "isotropic_coupling_MHz": {"HSE06": -23.7}, "principal_values_MHz": {"HSE06": [-23.2, -23.7, -24.1]}}, {"nucleus": "⁶⁷Zn of atom 63", "neighbours": "O at 1.96, 2.04, 2.06, 2.11 and 2.11 Å; nearest metal In at 2.98 Å", "from_the_defect_Å": 4.32, "in_the_perfect_film": "O at 1.96, 2.00, 2.08, 2.13 and 2.19 Å; nearest metal In at 2.97 Å", "moved_from_there_Å": 0.07, "spin_in_s,_p_and_d": {"HSE06": "0.000 0.000 0.001"}, "isotropic_coupling_MHz": {"HSE06": -2.0}, "principal_values_MHz": {"HSE06": [-1.7, -2.0, -2.2]}}], "ESR_pattern's_standard_deviation_mT": {"whole": {"HSE06": 37.5}, "without_the_nucleus_that_adds_most": {"HSE06": 28.6}}, "notes": ["In r²SCAN and LAK the spin spreads over more than a quarter of the atoms, as a band's does, or the gap is under 0.05 eV, so there are no couplings."], "run_times": ["r²SCAN single point with spin, and hyperfine couplings, in VASP (169 atoms): 4,334 s on 16 vCPUs (AMD EPYC).", "LAK single point with spin, and hyperfine couplings, in VASP (169 atoms): 7,643 s on 16 vCPUs (Intel Xeon).", "HSE06 single point with spin, and hyperfine couplings, in VASP (169 atoms): 6,619 s on 32 vCPUs (Intel Xeon)."]}